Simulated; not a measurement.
{"material": "amorphous Al₈₉Y₁₁ oxide", "family": "amorphous high-κ oxides", "design": {"base": "Al", "second": "Y", "second_percent": 11, "third": null, "third_percent": 0, "fourth": null, "fourth_percent": 0, "nitrogen": 0}, "nominal_atomic_percent": {"Al": 35.6, "O": 60.0, "Y": 4.4}, "method": "One cell of this glass, which learned potentials quenched from the melt and DFT then relaxed. One cell's values scatter about the glass's. Springs kept the hot anions from pairing. So fast a quench leaves more disorder than a real glass has, and the composition may really crystallise or unmix. VASP then calculated the cells in r²SCAN+rVV10 at one k-point, without spin. A cell counts as relaxed if no force is over 0.15 eV/Å. A learned potential proposes how the ions follow a strain or a field, and directions in which it slides are pinned. That can leave one cell's modulus a fifth too high. The moduli are Voigt's averages, an upper bound. Neighbours are counted within 1.32 times the cation's usual distance to its three nearest anions, and their means are over the cations. The mean bond length averages each kind of bond's median. The formation energy is from the elements' crystals and molecules, whose runs had their own cutoff and k-meshes, with no correction. The electrons' responses are plain r²SCAN's. The spectrum is of independent electrons on a finer mesh, with the empty bands raised by HSE06's shift. Tauc's line is fitted where α is 30,000 to 200,000 per cm, and no gap is given where it ends well below the cells' lowest transitions. The index is at 633 nm, from ε∞ in a finite field, with that spectrum's dispersion.", "check_against_measurements": {"summary": "Against measurements on dense films and bulk glasses of oxides and oxynitrides, this method's mean error, and its root-mean-square error in a change, were: density 1% low and 5% (45 cases); Young's modulus 18% low and 21% (29 cases); index 1% high and 3% (34 cases); dielectric constant κ 3% low and 37% (76 cases); Tauc gap 13% low and 23% (31 cases, and 1 with no value). Over amorphous materials of all sorts, they were 1% high and 2% for 50 bond lengths, and 1% high and 13% for 53 coordination numbers. No formation energy or thermal conductivity was compared.", "properties": {"density": {"bar": "met", "least_change_taken_as_resolved": "12%"}, "Young's modulus": {"bar": "missed, with an error in a change of 21% (23% among films), against a bar of 11% and 64% for predicting no change", "least_change_taken_as_resolved": "26%"}, "refractive index": {"bar": "missed, with an error in a change of 4.1% among films, against a bar of 3.5% and 19% for predicting no change", "least_change_taken_as_resolved": "7%"}, "dielectric constant κ": {"bar": "missed, with an error in a change of 37% (45% among films), against a bar of 15% and 90% for predicting no change", "least_change_taken_as_resolved": "57%"}, "Tauc gap": {"bar": "missed, with an error in a change of 23%, against a bar of 9% and 39% for predicting no change", "least_change_taken_as_resolved": "26%"}, "mean bond length": {"bar": "missed, with an error in a change of 2.7% among films, against a bar of 2% and 22% for predicting no change", "least_change_taken_as_resolved": "4%"}, "mean coordination number": {"bar": "missed, with an error in a change of 13% (15% among films), against a bar of 10% and 69% for predicting no change", "least_change_taken_as_resolved": "17%"}}}, "atoms_in_the_cell": {"Al": 36, "O": 60, "Y": 4}, "density_g_per_cm3": 3.452, "youngs_modulus_gpa": 161.83, "mean_coordination": 4.825, "mean_bond_length_angstrom": 1.879, "formation_energy_ev_per_atom": -3.302, "static_dielectric_constant": 10.299, "refractive_index": 1.713, "tauc_gap_ev": 5.881, "bulk_modulus_gpa": 117.211, "shear_modulus_gpa": 63.718, "electronic_dielectric_constant": 2.889, "hse06_gap_between_levels_at_gamma_ev": 5.61, "failures": [], "structure_from_the_learned_potential": {"cubic_cell_side_angstrom": 10.347, "positions_angstrom": {"Al": [[7.276, 5.309, 0.533], [8.585, 2.89, 8.817], [5.6, 4.511, 2.647], [2.935, 3.619, 3.431], [5.854, 6.25, 5.783], [5.843, 9.958, 0.914], [2.855, 2.662, 0.601], [2.222, 5.517, 9.584], [8.508, 10.041, 2.783], [3.884, 2.048, 7.921], [0.981, 8.612, 2.506], [10.279, 6.982, 0.469], [8.364, 2.98, 2.958], [0.501, 4.316, 7.551], [6.12, 3.459, 6.929], [1.304, 9.255, 9.582], [4.556, 0.612, 5.74], [3.234, 8.08, 0.947], [8.876, 7.931, 4.813], [5.401, 1.664, 2.433], [4.536, 5.415, 0.353], [6.42, 7.698, 9.292], [0.336, 0.934, 1.595], [0.565, 4.331, 1.612], [1.256, 1.501, 8.678], [6.826, 8.897, 6.927], [3.582, 6.34, 3.561], [8.63, 6.244, 2.576], [2.972, 6.323, 6.657], [6.319, 2.678, 10.066], [9.345, 7.099, 7.813], [3.798, 9.068, 8.119], [0.79, 6.298, 3.948], [8.786, 4.556, 5.698], [1.215, 2.335, 5.735], [2.837, 0.733, 3.668]], "O": [[5.964, 9.925, 5.691], [5.427, 1.319, 0.646], [3.374, 6.699, 10.118], [0.436, 0.512, 10.18], [7.063, 5.438, 2.386], [2.617, 7.65, 2.705], [4.33, 4.475, 3.985], [0.72, 5.375, 0.113], [1.341, 8.231, 0.736], [5.988, 6.235, 10.048], [3.192, 4.243, 10.272], [4.912, 7.032, 4.486], [5.347, 2.98, 8.561], [9.809, 9.501, 1.77], [1.681, 0.068, 2.528], [7.719, 4.019, 9.792], [4.586, 5.712, 6.871], [5.422, 8.393, 8.016], [2.169, 2.401, 7.241], [7.117, 7.593, 5.692], [8.513, 3.113, 4.667], [2.942, 10.26, 5.206], [0.417, 8.173, 4.162], [6.883, 9.097, 10.232], [4.63, 0.722, 3.698], [7.95, 10.178, 7.437], [9.262, 4.256, 2.14], [8.572, 6.527, 0.644], [2.742, 8.005, 7.168], [6.811, 0.038, 2.358], [2.278, 6.213, 4.998], [3.1, 9.216, 9.733], [4.707, 8.855, 1.598], [7.832, 1.572, 9.744], [5.661, 4.023, 0.807], [1.662, 4.782, 2.97], [0.015, 2.899, 8.61], [7.826, 2.855, 7.228], [0.292, 3.83, 5.897], [0.068, 6.67, 2.28], [8.463, 9.758, 4.514], [2.852, 1.754, 9.48], [3.698, 2.55, 2.164], [6.548, 2.889, 2.881], [6.901, 4.828, 5.964], [1.887, 5.386, 7.865], [4.094, 0.336, 7.509], [8.018, 7.839, 3.158], [9.176, 1.441, 2.509], [4.91, 2.332, 6.213], [7.791, 7.712, 8.248], [9.401, 5.36, 7.441], [9.748, 7.983, 6.402], [1.162, 2.65, 1.262], [9.346, 5.934, 4.504], [1.098, 10.17, 8.05], [10.275, 7.898, 9.184], [2.2, 2.307, 4.291], [4.426, 5.841, 2.04], [0.193, 0.952, 5.754]], "Y": [[1.179, 9.273, 6.045], [8.414, 1.167, 5.781], [8.689, 9.917, 9.38], [6.002, 8.762, 3.798]]}}, "structure_relaxed_by_dft": {"cubic_cell_side_angstrom": 10.323, "positions_angstrom": {"Al": [[7.253, 5.292, 0.541], [8.564, 2.88, 8.805], [5.587, 4.503, 2.656], [2.921, 3.603, 3.428], [5.847, 6.242, 5.779], [5.809, 9.932, 0.905], [2.856, 2.634, 0.605], [2.218, 5.494, 9.561], [8.481, 9.969, 2.775], [3.874, 2.065, 7.896], [0.972, 8.589, 2.49], [10.255, 6.965, 0.462], [8.353, 2.963, 2.95], [0.506, 4.3, 7.528], [6.104, 3.47, 6.916], [1.317, 9.236, 9.555], [4.553, 0.623, 5.725], [3.224, 8.057, 0.951], [8.861, 7.913, 4.798], [5.412, 1.647, 2.435], [4.524, 5.393, 0.356], [6.392, 7.668, 9.257], [0.328, 0.927, 1.587], [0.556, 4.306, 1.597], [1.258, 1.496, 8.654], [6.829, 8.883, 6.913], [3.573, 6.324, 3.561], [8.609, 6.246, 2.563], [2.964, 6.306, 6.644], [6.297, 2.673, 10.045], [9.324, 7.071, 7.796], [3.787, 9.061, 8.091], [0.793, 6.286, 3.925], [8.777, 4.557, 5.673], [1.199, 2.332, 5.717], [2.838, 0.726, 3.653]], "O": [[5.982, 9.933, 5.685], [5.402, 1.319, 0.643], [3.363, 6.676, 10.1], [0.441, 0.51, 10.148], [7.038, 5.45, 2.392], [2.597, 7.617, 2.703], [4.312, 4.469, 3.982], [0.713, 5.351, 0.107], [1.346, 8.209, 0.726], [5.966, 6.21, 10.018], [3.184, 4.223, 10.261], [4.895, 7.022, 4.49], [5.327, 2.994, 8.544], [9.783, 9.47, 1.737], [1.674, 0.065, 2.516], [7.704, 4.013, 9.774], [4.579, 5.69, 6.863], [5.41, 8.381, 7.98], [2.16, 2.417, 7.219], [7.106, 7.587, 5.664], [8.495, 3.111, 4.657], [2.943, 10.227, 5.192], [0.409, 8.157, 4.143], [6.845, 9.063, 10.207], [4.635, 0.724, 3.708], [7.968, 10.144, 7.437], [9.231, 4.249, 2.128], [8.545, 6.519, 0.637], [2.737, 7.985, 7.149], [6.788, 0.052, 2.345], [2.268, 6.191, 4.989], [3.116, 9.189, 9.718], [4.679, 8.844, 1.625], [7.803, 1.563, 9.733], [5.656, 4.014, 0.817], [1.645, 4.763, 2.959], [0.014, 2.887, 8.59], [7.796, 2.848, 7.224], [0.295, 3.839, 5.868], [0.067, 6.664, 2.264], [8.469, 9.734, 4.516], [2.85, 1.745, 9.456], [3.691, 2.53, 2.171], [6.54, 2.887, 2.884], [6.901, 4.83, 5.953], [1.886, 5.372, 7.844], [4.094, 0.352, 7.491], [8.004, 7.863, 3.124], [9.153, 1.422, 2.501], [4.898, 2.345, 6.194], [7.765, 7.674, 8.219], [9.378, 5.338, 7.422], [9.729, 7.946, 6.385], [1.157, 2.632, 1.26], [9.312, 5.939, 4.475], [1.151, 10.144, 8.024], [10.261, 7.871, 9.154], [2.188, 2.29, 4.279], [4.411, 5.827, 2.04], [0.171, 0.956, 5.769]], "Y": [[1.164, 9.254, 6.02], [8.355, 1.166, 5.767], [8.669, 9.89, 9.395], [5.972, 8.752, 3.793]]}}, "run_times": ["melt and quench on the learned potential PET-MAD-S 1.6 (with VASP's single points, to correct its pressure), 6 runs (100 atoms): 3,550 to 8,076 s each on 4 vCPUs (AMD EPYC, Intel Xeon).", "r²SCAN+rVV10 relaxation in VASP, 6 runs (100 atoms): 233 to 425 s each on 16 vCPUs (AMD EPYC, Intel Xeon).", "r²SCAN response to a field in VASP, 4 runs (100 atoms): 595 to 1,745 s each on 16 vCPUs (AMD EPYC, Intel Xeon).", "r²SCAN+rVV10 force constants in VASP, 4 runs (100 atoms): 400 to 437 s each on 16 vCPUs (AMD EPYC, Intel Xeon).", "r²SCAN+rVV10 elastic constants in VASP, 6 runs (100 atoms): 539 to 1,568 s each on 16 vCPUs (AMD EPYC, Intel Xeon).", "HSE06 levels in VASP, 4 runs (100 atoms): 137 to 217 s each on 16 vCPUs (AMD EPYC).", "r²SCAN optical spectrum in VASP, 4 runs (100 atoms): 517 to 775 s each on 16 vCPUs (AMD EPYC)."]}